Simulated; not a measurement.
{"formula": "Ca3AlN3", "space_group": "Cmce", "property": "refractive index and optical absorption", "method": {"name": "r²SCAN by independent particles, moved to HSE06's gap, without excitons, local fields, phonons or spin–orbit coupling", "program": "dft", "known_error": "In our tests on 54 crystals with direct gaps over 1.2 eV, it missed the refractive index measured below the gap by 3% on average, while Abbe numbers were about a quarter too high, and absorption near the edge was often only half the measured."}, "notes": ["The onsets share the error of HSE06's gap. In our tests on 150 semiconductors to which it gave 1 to 4 eV, HSE06 missed the measured gap by 0.3 eV on average, and was up to about 1 eV too narrow in ionic ones.", "Coordinates of k are in the reciprocal axes of the conventional cell.", "The remaining notes are on the crystal's structure and ground state.", "The gap in r²SCAN is typically 20 to 30% too narrow, by our tests."], "caution": "The crystal's structure or ground state is in some doubt; see the notes after the results.", "structure": {"cell": {"a": 14.91, "b": 5.514, "c": 9.682}, "sites": [["Ca", "8f", 0, 0.1288, 0.1615], ["Ca", "16g", 0.1814, 0.1458, 0.8645], ["Al", "8d", 0.4133, 0, 0], ["N", "8f", 0, 0.2034, 0.4074], ["N", "16g", 0.1567, 0.205, 0.6166]], "relaxed_in": "r²SCAN", "starting_structure": "a calculated one from the Alexandria database"}, "values": {"refractive_index_at_long_wavelengths": 2.22, "electronic_permittivity": 4.94, "refractive_index_at_589_nm": 2.31, "refractive_index_at_589_nm_by_polarisation": {"along a": 2.33, "along b": 2.32, "along c": 2.29}, "birefringence_at_long_wavelengths": 0.036, "birefringence_at_589_nm": 0.043, "abbe_number": 18, "onset_of_direct_absorption_at_1_per_μm_eV": 3.68, "onset_above_band_gap_eV": 0.37, "onset_of_direct_absorption_at_10_per_μm_eV": 4.09, "direct_absorption_at_589_nm_per_μm": 0, "efficiency_of_an_ideal_solar_cell_0.5_μm_thick_by_direct_absorption_percent": 0.7}, "ground_state": {"method": "r²SCAN", "program": "dft", "energy_above_hull_meV_per_atom": 54, "magnetic_order": "none"}, "notes_on_the_results": {"notes": ["Every transition is moved up by 0.83 eV, which makes the least direct gap 3.37 eV, as in HSE06. The band gap in HSE06 is 3.31 eV, and without phonons nothing is absorbed between the two.", "The transition across r²SCAN's least direct gap, at a point near k = (0.33, 0, 0), is forbidden or nearly so: its Kane energy 2|p|²/m is under 0.01 eV. The first transition at that point whose mean Kane energy is 1 eV or more lies 1.25 eV higher.", "Direct absorption that is under 1 per μm, but can still matter in a thick piece, begins at the least direct gap of 3.37 eV.", "Some polarisation reaches 1 per μm at 3.63 eV, and at 3.86 eV all of them do, a spread of 0.22 eV. By axis, it is first reached at 3.71 eV along a, 3.86 eV along b and 3.63 eV along c.", "Up to 10 eV, the mean ε₂, smoothed by 0.1 eV, has a peak of 7.5 at 6.3 eV.", "The remaining notes are on the crystal's structure and ground state.", "The crystal lies 54 meV per atom above another structure of this formula, one from the Materials Project in space group P2_1/c."]}, "run_times": {"this_property": ["HSE06 single point with band energies (28 atoms, 32 k-points, bands at 1 k-point): 30 s on 16 vCPUs (AMD EPYC).", "r²SCAN single point with independent-particle optics (28 atoms, 48 k-points, 241 bands, k·p interpolation between the k-points): 2.9 min on 4 vCPUs (AMD EPYC).", "r²SCAN single point with independent-particle optics (28 atoms, 48 k-points, 1 k-point for the optics, 105 empty bands): 35 s on 4 vCPUs (AMD EPYC).", "Together these used 22 vCPU-minutes."]}}